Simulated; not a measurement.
{"formula": "Tl2Ba3PuO9", "space_group": "P-3m1", "property": "effective masses", "method": {"name": "r²SCAN without spin–orbit coupling or phonons, as the bare bands' conductivity masses, averaged over each edge's carriers at 300 K", "program": "The DFT code and BoltzTraP2 26.3.1"}, "notes": ["A carrier's mass is the harmonic mean over directions.", "The distance to the next band is the least at one k-point, among the states within 0.1 eV of the edge.", "A density-of-states mass is that of one band with both spins which would hold as many carriers.", "The moments are held in their order, which a real crystal may have lost at 300 K. Another order, even of nearly the same energy, can halve or double a heavy mass.", "Values are capped at 50 mₑ. A heavier mass is only rough, and the interpolation's noise can make it far too light.", "In reality an actinide's 5f bands are much changed by spin–orbit coupling and by correlation, which are left out, so the figures for any edge that is made of them are only a rough guide.", "The remaining notes are on the crystal's structure and ground state.", "A partly filled 5f shell has several states in r²SCAN, and a calculation can end in one that is up to 0.1 eV per atom above the lowest, with another gap and another ranking of the magnetic orders.", "r²SCAN puts the filled 5f levels of plutonium too high and the empty ones too low, so the real gap may be much wider than r²SCAN's, as it was by 1.5 to 2 eV in our tests of three dioxides.", "With spin–orbit coupling a gap in r²SCAN is usually too narrow, so it needn't be nearer the real one than the gap without.", "r²SCAN can choose the wrong magnetic order, or give one to a crystal that really has none."], "caution": "Some of these results are doubtful; see the notes after them.", "structure": {"cell": {"a": 6.113, "c": 7.532}, "sites": [["Tl", "2d", "1/3", "2/3", 0.1686], ["Ba", "1a", 0, 0, 0], ["Ba", "2d", "1/3", "2/3", 0.7004], ["Pu", "1b", 0, 0, 0.5], ["O", "3e", 0.5, 0, 0], ["O", "6i", 0.1573, 0.8427, 0.3404]], "relaxed_in": "r²SCAN", "starting_structure": "a calculated one from the Alexandria database"}, "values": {"electron_mass_mₑ": 0.69, "electron_masses_by_direction_mₑ": {"in the ab plane": 0.66, "along c": 0.75}, "electron_density_of_states_mass_mₑ": 0.96, "effective_density_of_conduction_states_at_300_K_per_cm3": 2.3e+19, "conduction_bottom_at": "M", "distance_to_the_next_conduction_band_of_its_spin_eV": 0.32, "distance_to_the_conduction_bottom_of_the_other_spin_eV": 0.58, "hole_mass_mₑ": 5.4, "hole_masses_by_direction_mₑ": {"in the ab plane": 3.7, "along c": "over 50"}, "hole_density_of_states_mass_mₑ": 3.0, "effective_density_of_valence_states_at_300_K_per_cm3": 1.3e+20, "valence_top_at": "Γ", "distance_to_the_next_valence_band_of_its_spin_eV": 0.49, "distance_to_the_valence_top_of_the_other_spin_eV": 0.39}, "ground_state": {"method": "r²SCAN", "program": "dft", "energy_above_hull_meV_per_atom": 32, "magnetic_order": "ferromagnetic", "kind_of_order_is_decided_in_this_method": false}, "notes_on_the_results": {"notes": ["Spin–orbit coupling, which is left out, takes much of r²SCAN's gap, so the real masses may be far from these, and even several times lighter.", "Holes, whose edge lies at Γ: 3.73 mₑ in the ab plane and 50 along c, with a harmonic mean of 5.40. Their density-of-states mass, that of one band with both spins which would hold as many carriers as all their valleys do, is 3.02 mₑ. At the edge's own wavevector, the next band of its spin lies 0.54 eV lower. Among the states within 0.1 eV of the edge, that vertical distance falls to about 0.49 eV. The other spin's edge lies about 0.39 eV lower.", "HSE06 puts the valence top in the other spin, so the holes' masses may differ from these.", "The gap of these bands, 0.46 eV, is well under HSE06's, 1.56, so their edges may be other states than the real ones, or have other shapes.", "The remaining notes are on the crystal's structure and ground state.", "The ground state's moments on plutonium are the spins alone, without the orbital moments that spin–orbit coupling brings. The real moments on plutonium, and their order, may be quite different, or they may vanish.", "The magnetic order is undecided, since the lowest states are too close to rank with confidence.", "The gap depends on the order: in r²SCAN and on the same k-points, another state, with opposed spins and no net moment, has a gap that is 0.14 eV wider."], "on_the_method": {"known_error": "We have no test on magnets or on bands as narrow as its holes', whose masses depend strongly on the functional, and whose real carriers often hop as small polarons."}}, "run_times": {"this_property": ["r²SCAN single point with band energies, 5 runs (15 atoms, 144 k-points, spin-polarised): from 21 s (bands at 38 k-points) to 77 s (bands at 320 k-points) on 16 vCPUs (Intel Xeon), summing to 4.0 min.", "BoltzTraP2, band interpolation and Boltzmann transport (15 atoms, 8 bands, 372 irreducible k-points): 6 s on 4 vCPUs (AMD EPYC).", "Together these used 65 vCPU-minutes."]}}